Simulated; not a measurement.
{"formula": "Ca2RuF8", "space_group": "C2/m", "property": "refractive index and optical absorption", "method": {"name": "r²SCAN by independent particles, moved to HSE06's gap, without excitons, local fields, phonons or spin–orbit coupling", "program": "dft", "known_error": "We have no test on magnets, and in our tests on 54 other crystals with direct gaps over 1.2 eV, it missed the refractive index measured below the gap by 3% on average."}, "notes": ["The onsets share the error of HSE06's gap. In our one test on a magnet of a 4d or 5d metal HSE06's gap was about 2 eV wider than the measured one, and in 44 magnetic insulators of 3d metals it missed by 0.7 eV on average.", "The remaining notes are on the crystal's structure and ground state.", "r²SCAN can choose the wrong magnetic order, or give one to a crystal that really has none."], "caution": "Some of these results are doubtful; see the notes after them.", "values": {"refractive_index_at_long_wavelengths": 1.57, "electronic_permittivity": 2.47, "refractive_index_at_589_nm": 1.59, "refractive_index_at_589_nm_by_polarisation": {"along b": 1.55, "at 40° from c": 1.58, "at 21° from a": 1.63}, "birefringence_at_long_wavelengths": 0.078, "birefringence_at_589_nm": 0.086, "abbe_number": 46, "onset_of_direct_absorption_at_1_per_μm_eV": 4.13, "onset_above_band_gap_eV": 1.23, "onset_of_direct_absorption_at_10_per_μm_eV": 6.22, "direct_absorption_at_589_nm_per_μm": 0, "efficiency_of_an_ideal_solar_cell_0.5_μm_thick_by_direct_absorption_percent": 0.2}, "structure": {"cell": {"a": 9.609, "b": 7.253, "c": 4.519, "beta": 109.64}, "sites": [["Ca", "4i", 0.3435, 0, 0.6399], ["Ru", "2a", 0, 0, 0], ["F", "4i", 0.1213, 0, 0.7551], ["F", "4i", 0.4095, 0, 0.1909], ["F", "8j", 0.1356, 0.182, 0.2662]], "relaxed_in": "r²SCAN", "starting_structure": "a guess, made by putting other elements into another crystal's structure, and relaxing or resizing it with learned potentials"}, "ground_state": {"method": "r²SCAN", "program": "dft", "energy_above_hull_meV_per_atom": 0, "magnetic_order": "antiferromagnetic"}, "notes_on_the_results": {"notes": ["Every transition is moved up by 1.87 eV, which makes the least direct gap 2.92 eV, as in HSE06. That is also its band gap, to within 0.02 eV.", "The transition across r²SCAN's least direct gap is forbidden or nearly so: its Kane energy 2|p|²/m is under 0.01 eV. No transition at that point up to 3.0 eV higher has a mean Kane energy of 1 eV.", "Direct absorption that is under 1 per μm, but can still matter in a thick piece, begins at the least direct gap of 2.92 eV.", "The polarisations' onsets lie close together: their spread, from where one reaches 1 per μm to where all do, is 0.02 eV.", "Up to 10 eV, the mean ε₂, smoothed, has 5 peaks, of which the lowest in energy and the most prominent are 0.19 at 4.2 eV, 1.6 at 6.5 eV, 1.6 at 7.1 eV and 2.7 at 9.4 eV.", "Sunlight (AM1.5G) offers 2.4 mA/cm² above the band gap of 2.90 eV, of which a film 500 nm thick on a mirror, with no reflection at its front, absorbs 0.1. With only the radiative loss of a perfect absorber with that gap, a film's efficiency would be 0.2%. That is as uncertain as the absorption near the edge.", "The shift exceeds the gap that it corrects, so the strength of the absorption near the edge is uncertain. Where that absorption is strong, the index is uncertain too, even at long wavelengths. In a magnet one shift for all transitions is crude, and those within an ion's own shell, which colour many such crystals, are missing.", "The remaining notes are on the crystal's structure and ground state.", "Without a U, the gap in r²SCAN of a compound with moments on an open d shell can be several times too narrow.", "The ground state leaves out spin–orbit coupling, which is strong on Ru, and can change or remove the moments, and with them the order and any gap."]}, "run_times": {"this_property": ["HSE06 single point with band energies (22 atoms, 36 k-points, bands at 4 k-points, spin-polarised): 65 s on 16 vCPUs (AMD EPYC).", "r²SCAN single point with independent-particle optics, 2 runs (22 atoms, 128 k-points, spin-polarised): 26 s (1 k-point for the optics, 59 empty bands) and 13 min (95 empty bands) on 16 vCPUs (AMD EPYC).", "Together these used 3.8 vCPU-hours."]}}